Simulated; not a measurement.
{"formula": "KCa2MnCl8", "space_group": "P2/m", "property": "band gap", "method": {"name": "HSE06, without phonons or spin–orbit coupling", "program": "dft", "known_error": "In our tests on 44 magnetic insulators of 3d metals, HSE06 missed the measured gap, mostly an edge of absorption, by 0.7 eV on average, and was usually too wide."}, "notes": ["Whether the gap is direct is judged in the zone of the magnetic cell, which is twice as large as the crystal's primitive cell and folds its bands.", "The remaining notes are on the crystal's structure and ground state.", "r²SCAN+U+rVV10 can choose the wrong magnetic order, or give one to a crystal that really has none."], "values": {"band_gap_eV": 2.1, "gap_type": "indirect", "least_direct_gap_eV": 2.15, "sizes_of_the_largest_moments_within_atomic_spheres_μB": {"Mn": 3.75}}, "structure": {"cell": {"a": 6.036, "b": 8.256, "c": 6.492, "beta": 92.49}, "sites": [["K", "1a", 0, 0, 0], ["Ca", "2l", 0.5, 0.2597, 0.5], ["Mn", "1b", 0, 0.5, 0], ["Cl", "2m", 0.2784, 0, 0.6412], ["Cl", "2n", 0.2479, 0.5, 0.6641], ["Cl", "4o", 0.2318, 0.3031, 0.1408]], "relaxed_in": "r²SCAN+U+rVV10 (U = 1.7 eV on Mn)", "starting_structure": "a calculated one from the Alexandria database"}, "ground_state": {"method": "r²SCAN+U+rVV10", "program": "dft", "energy_above_hull_meV_per_atom": 80, "band_gap_eV": 1.03, "magnetic_order": "antiferromagnetic"}, "run_times": {"this_property": ["HSE06 single point with band energies (24 atoms, 12 k-points, bands at 5 k-points, spin-polarised): 67 s on 32 vCPUs (Intel Xeon)."]}}